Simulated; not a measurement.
{"material": "C2/m NbAs₂(10-1) on P6₃/mmc V₂AlC(0001)", "family": "joints between two conductors", "design": {"substrate": "V2AlC", "film": "NbAs2", "fit": 1}, "method": "One abrupt interface between two stoichiometric slabs in vacuum, at 0 K, with the film strained to the substrate. Indices are on the axes of each space group's standard setting. Each crystal was relaxed beforehand in r²SCAN+rVV10 in VASP. The learned potential PET-MAD ranked its faces and endings, and with D3 chose the arrangement, and but for magnetic metals and some other magnets set the film's thinning and inner displacements and each slab's far face, which DFT holds as they are. r²SCAN+rVV10 in our DFT code (PAW, 480 eV, dipole correction) relaxed up to 6 Å on each side of the interface, and the same atoms of each slab alone, for up to three pairs of endings. The values are those of the pair with the highest work of separation less the cost of its two cuts, which is the potential's less what the bare slabs gain in DFT.", "check_against_measurements": {"summary": "The works were compared with published values for 30 pairs. The 6 pairs of solid elements, whose values rest on estimated surface energies, were 0.27 J/m² off (root mean square), but the 24 of a metal on a carbide, nitride or boride, mostly measured as liquid drops and then raised by 28% (the median by which the solid metals' calculated surface energies exceed their liquids' measured surface tensions), were 1.3 J/m² too high on average, and their differences hardly beat predicting none (1.15 against 1.26 J/m²). The work functions of 41 faces, nearly all of elements, were 0.31 eV off, and 0.11 eV too low on average. Works between other compounds, and the distance, are unchecked. About a fifth of the library was added after this comparison: most of its magnets, ordered alloys and semimetals, every crystal of over 24 atoms, and those with Pr, Nd or a noble gas.", "properties": {"work of separation": {"bar": "missed, with an error in a change of 1.18 J/m², against a bar of 0.45 and 1.44 for predicting no change", "least_change_taken_as_resolved": "1.45 J/m²"}, "contact potential": {"bar": "missed, with an error in a change of 0.41 eV, against a bar of 0.30 and 0.82 for predicting no change", "least_change_taken_as_resolved": "0.45 eV"}}}, "warnings": ["Nothing tests how far the two crystals would react in time, or whether this interface could be grown. Other faces, endings or oxygen contents can give very different values."], "caution": "Some of these results are doubtful; see the notes after them.", "substrate": {"formula": "V2AlC", "space_group": "P6_3/mmc", "lattice_lengths_A": [2.88, 2.88, 13.097], "face": "(0001)", "cells_in_the_ending": 1, "outer_planes_before_relaxing": "V, C at 1.1 Å, V at 2.3 Å", "on_the_relaxed_bare_face": "each element's outermost atom lies at a depth of 0.0 Å for V, 1.0 Å for C and 4.4 Å for Al", "bare_work_function_eV": 4.9}, "film": {"formula": "NbAs2", "space_group": "C2/m", "lattice_lengths_A": [9.362, 3.405, 7.82], "face": "(10-1)", "cells_in_the_ending": 1, "outer_planes_before_relaxing": "As, As at 0.6 Å, Nb at 1.2 Å, Nb at 1.7 Å", "on_the_relaxed_bare_face": "each element's outermost atom lies at a depth of 0.0 Å for As and 1.2 Å for Nb", "note": "The lattice lengths are the unstrained crystal's, and the bare levels the strained film's.", "bare_work_function_eV": 4.97}, "fit": "3 cells of NbAs₂(10-1) on 12 of V₂AlC(0001), with [101] along [1-210], in 86.2 Å² and 168 atoms; the film is strained by −1.4% and −2.3% in the plane and +1.3% along its normal", "values": {"work_of_separation_J_per_m2": 3.32, "shortest_distance_across_A": 2.37, "contact_potential_eV": 0.06}, "standard_errors": {}, "definitions": {"work_of_separation_J_per_m2": "The energy to part the interface into two relaxed slabs, with the film still strained.", "shortest_distance_across_A": "The shortest distance between an atom of the substrate and one of the film.", "contact_potential_eV": "The film's work function less the substrate's, on the bare faces that join."}, "search": ["the learned potential PET-MAD, with D3's dispersion, relaxed 32 placings of 2 pairs of endings, and has a work of separation of 3.99 J/m² for this one", "V₂AlC ends, before relaxing and in one cell of its face, in V, C at 1.1 Å, V at 2.3 Å", "NbAs₂ ends, before relaxing and in one cell of its face, in As, As at 0.6 Å, Nb at 1.2 Å, Nb at 1.7 Å"], "other_endings": [], "bonding": "shortest distance across 2.37 Å (As–V, the film's atom first); contacts within 1.17 times their covalent radii and 0.7 Å of both atoms' shortest: As–V 19.7 per nm² at 2.37–3.12 Å, Nb–V 3.5 per nm² at 2.88–3.11 Å", "structure": {"cell_A": [[-4.32, -7.482, 0.0], [8.639, -4.988, 0.0], [0.0, 0.0, 40.32]], "symbols": "Al V C V Al V C V Al V C V Al V C V Al V C V Al V C V Al V C V Al V C V Al V C V Al V C V Al V C V Al V C V Al V C V Al V C V Al V C V Al V C V Al V C V Al V C V Al V C V Al V C V Al V C V Al V C V Al V C V Al V C V As As Nb Nb As As As As Nb Nb As As As As Nb Nb As As As As Nb Nb As As As As Nb Nb As As As As Nb Nb As As As As Nb Nb As As As As Nb Nb As As As As Nb Nb As As As As Nb Nb As As As As Nb Nb As As As As Nb Nb As As", "substrate_atoms": 96, "positions_from_the_learned_potential_A": [[-1.44, -5.81, 6.91], [0.0, -6.65, 9.12], [-1.44, -7.48, 10.24], [-1.44, -5.82, 11.37], [-0.0, -6.65, 13.52], [-1.44, -5.8, 15.67], [-1.42, -7.5, 16.72], [0.03, -6.62, 17.84], [5.76, -8.31, 6.91], [-1.44, -4.15, 9.12], [5.76, -9.97, 10.24], [5.76, -8.31, 11.37], [-1.44, -4.16, 13.52], [5.78, -8.31, 15.7], [-2.84, -5.0, 16.84], [-1.37, -4.13, 17.97], [2.88, -8.31, 6.91], [4.32, -9.14, 9.12], [2.88, -9.97, 10.24], [2.88, -8.31, 11.37], [4.32, -9.14, 13.52], [2.9, -8.34, 15.65], [2.87, -9.98, 16.82], [4.35, -9.16, 17.88], [1.44, -5.81, 6.91], [2.88, -6.65, 9.12], [1.44, -7.48, 10.24], [1.44, -5.82, 11.37], [2.88, -6.65, 13.52], [1.44, -5.81, 15.62], [1.43, -7.46, 16.69], [2.84, -6.71, 17.88], [0.0, -3.32, 6.91], [1.44, -4.15, 9.12], [0.0, -4.98, 10.24], [0.0, -3.32, 11.37], [1.44, -4.16, 13.52], [-0.01, -3.3, 15.68], [0.02, -4.96, 16.77], [1.48, -4.19, 17.86], [7.2, -5.81, 6.91], [0.0, -1.66, 9.12], [7.2, -7.48, 10.24], [7.2, -5.82, 11.37], [-0.0, -1.66, 13.52], [7.19, -5.81, 15.74], [7.19, -7.47, 16.84], [-0.03, -1.68, 17.97], [4.32, -5.81, 6.91], [5.76, -6.65, 9.12], [4.32, -7.48, 10.24], [4.32, -5.82, 11.37], [5.76, -6.65, 13.52], [4.34, -5.84, 15.67], [4.32, -7.5, 16.79], [5.69, -6.69, 17.99], [2.88, -3.32, 6.91], [4.32, -4.15, 9.12], [2.88, -4.98, 10.24], [2.88, -3.32, 11.37], [4.32, -4.16, 13.52], [2.87, -3.32, 15.67], [2.87, -5.03, 16.74], [4.27, -4.2, 17.89], [-2.88, -8.31, 6.91], [-1.44, -9.14, 9.12], [1.44, -2.49, 10.24], [-2.88, -8.31, 11.37], [-1.44, -9.14, 13.52], [1.4, -0.83, 15.69], [1.41, -2.49, 16.84], [-1.44, -9.14, 17.86], [4.32, -10.8, 6.91], [-2.88, -6.65, 9.12], [4.32, -12.47, 10.24], [4.32, -10.8, 11.37], [-2.88, -6.65, 13.52], [4.33, -10.83, 15.71], [0.0, -0.02, 16.88], [-2.8, -6.69, 17.94], [1.44, -10.8, 6.91], [2.88, -11.64, 9.12], [5.76, -4.98, 10.24], [1.44, -10.8, 11.37], [2.88, -11.64, 13.52], [5.76, -3.34, 15.69], [5.74, -5.0, 16.86], [2.85, -11.6, 17.97], [0.0, -8.31, 6.91], [1.44, -9.14, 9.12], [0.0, -9.97, 10.24], [0.0, -8.31, 11.37], [1.44, -9.14, 13.52], [0.0, -8.33, 15.62], [0.0, -9.97, 16.78], [1.43, -9.06, 17.86], [-2.2, -6.15, 33.41], [3.16, -3.52, 32.96], [-1.64, -8.51, 32.24], [-0.18, -5.97, 31.68], [-0.59, -3.37, 31.3], [0.41, -8.29, 30.49], [2.1, -2.03, 29.83], [0.25, -5.23, 29.17], [2.68, -4.35, 28.66], [-3.04, -7.61, 28.06], [-0.62, -6.73, 27.51], [1.85, -2.46, 26.87], [-0.78, -3.7, 26.15], [0.25, -8.59, 25.51], [-0.21, -6.04, 24.96], [1.26, -3.48, 24.38], [0.82, -0.94, 23.85], [1.83, -5.79, 23.16], [-0.74, -7.0, 22.49], [1.67, -2.73, 21.82], [-0.19, -9.39, 21.38], [-1.66, -5.19, 20.7], [0.65, -4.2, 20.08], [-1.05, -7.64, 19.74], [0.68, -7.81, 33.41], [6.04, -5.19, 32.96], [1.24, -10.18, 32.24], [2.7, -7.63, 31.68], [2.29, -5.03, 31.3], [3.29, -9.95, 30.49], [4.98, -3.69, 29.83], [3.13, -6.9, 29.17], [5.56, -6.02, 28.66], [-0.16, -9.27, 28.06], [2.26, -8.39, 27.51], [4.73, -4.13, 26.87], [2.1, -5.36, 26.15], [3.13, -10.25, 25.51], [2.67, -7.7, 24.96], [4.12, -5.17, 24.43], [3.68, -2.61, 23.88], [4.74, -7.46, 23.18], [2.1, -8.64, 22.39], [4.56, -4.45, 21.96], [2.69, -11.07, 21.53], [1.32, -6.73, 20.55], [3.81, -5.78, 19.95], [1.22, -10.62, 19.6], [3.56, -9.47, 33.41], [0.28, -1.86, 32.96], [4.12, -11.84, 32.24], [5.58, -9.3, 31.68], [5.17, -6.69, 31.3], [-2.47, -6.63, 30.49], [7.86, -5.36, 29.83], [6.01, -8.56, 29.17], [-0.2, -2.69, 28.66], [2.72, -10.93, 28.06], [5.14, -10.05, 27.51], [7.61, -5.79, 26.87], [4.98, -7.03, 26.15], [-2.63, -6.92, 25.51], [5.55, -9.36, 24.96], [7.03, -6.84, 24.39], [6.56, -4.31, 23.96], [-1.03, -4.15, 23.18], [5.0, -10.29, 22.52], [7.47, -6.13, 21.82], [-3.1, -7.67, 21.34], [4.08, -8.33, 20.59], [6.58, -7.64, 20.08], [4.49, -10.79, 19.75]], "relaxed_positions_A": [[-1.44, -5.81, 6.91], [0.0, -6.65, 9.12], [-1.44, -7.48, 10.24], [-1.44, -5.82, 11.37], [0.0, -6.65, 13.52], [-1.44, -5.8, 15.66], [-1.42, -7.5, 16.72], [0.01, -6.61, 17.85], [5.76, -8.31, 6.91], [-1.44, -4.15, 9.12], [5.76, -9.97, 10.24], [5.76, -8.31, 11.37], [-1.44, -4.16, 13.52], [5.77, -8.3, 15.69], [-2.84, -4.98, 16.82], [-1.4, -4.11, 17.94], [2.88, -8.31, 6.91], [4.32, -9.14, 9.12], [2.88, -9.97, 10.24], [2.88, -8.31, 11.37], [4.32, -9.14, 13.52], [2.89, -8.33, 15.66], [2.88, -9.97, 16.83], [4.36, -9.14, 17.89], [1.44, -5.81, 6.91], [2.88, -6.65, 9.12], [1.44, -7.48, 10.24], [1.44, -5.82, 11.37], [2.88, -6.65, 13.52], [1.44, -5.8, 15.64], [1.43, -7.45, 16.72], [2.83, -6.73, 17.91], [0.0, -3.32, 6.91], [1.44, -4.15, 9.12], [0.0, -4.98, 10.24], [0.0, -3.32, 11.37], [1.44, -4.16, 13.52], [-0.01, -3.3, 15.67], [0.0, -4.96, 16.77], [1.44, -4.16, 17.86], [7.2, -5.81, 6.91], [0.0, -1.66, 9.12], [7.2, -7.48, 10.24], [7.2, -5.82, 11.37], [0.0, -1.66, 13.52], [7.18, -5.79, 15.72], [7.19, -7.46, 16.81], [-0.04, -1.66, 17.92], [4.32, -5.81, 6.91], [5.76, -6.65, 9.12], [4.32, -7.48, 10.24], [4.32, -5.82, 11.37], [5.76, -6.65, 13.52], [4.32, -5.82, 15.69], [4.31, -7.49, 16.79], [5.7, -6.69, 17.98], [2.88, -3.32, 6.91], [4.32, -4.15, 9.12], [2.88, -4.98, 10.24], [2.88, -3.32, 11.37], [4.32, -4.16, 13.52], [2.87, -3.32, 15.68], [2.86, -5.03, 16.79], [4.26, -4.18, 17.91], [-2.88, -8.31, 6.91], [-1.44, -9.14, 9.12], [1.44, -2.49, 10.24], [-2.88, -8.31, 11.37], [-1.44, -9.14, 13.52], [1.43, -0.84, 15.67], [1.4, -2.48, 16.82], [-1.46, -9.13, 17.86], [4.32, -10.8, 6.91], [-2.88, -6.65, 9.12], [4.32, -12.47, 10.24], [4.32, -10.8, 11.37], [-2.88, -6.65, 13.52], [4.32, -10.82, 15.69], [0.01, -0.0, 16.84], [-2.81, -6.68, 17.88], [1.44, -10.8, 6.91], [2.88, -11.64, 9.12], [5.76, -4.98, 10.24], [1.44, -10.8, 11.37], [2.88, -11.64, 13.52], [5.76, -3.33, 15.7], [5.73, -4.99, 16.86], [2.87, -11.61, 17.93], [0.0, -8.31, 6.91], [1.44, -9.14, 9.12], [0.0, -9.97, 10.24], [0.0, -8.31, 11.37], [1.44, -9.14, 13.52], [0.01, -8.32, 15.65], [-0.0, -9.97, 16.81], [1.45, -9.06, 17.88], [-2.16, -6.17, 33.47], [3.2, -3.54, 33.02], [-1.6, -8.53, 32.3], [-0.14, -5.99, 31.74], [-0.55, -3.38, 31.36], [0.45, -8.31, 30.55], [2.14, -2.05, 29.89], [0.29, -5.25, 29.23], [2.72, -4.37, 28.72], [-3.0, -7.63, 28.12], [-0.58, -6.75, 27.57], [1.89, -2.48, 26.93], [-0.74, -3.72, 26.21], [0.29, -8.61, 25.57], [-0.17, -6.05, 25.02], [1.3, -3.5, 24.45], [0.85, -0.97, 23.9], [1.88, -5.81, 23.22], [-0.73, -7.06, 22.55], [1.71, -2.79, 21.87], [-0.16, -9.42, 21.41], [-1.64, -5.21, 20.74], [0.72, -4.29, 20.15], [-1.02, -7.64, 19.75], [0.72, -7.83, 33.47], [6.08, -5.2, 33.02], [1.28, -10.19, 32.3], [2.74, -7.65, 31.74], [2.33, -5.05, 31.36], [3.33, -9.97, 30.55], [5.02, -3.71, 29.89], [3.17, -6.92, 29.23], [5.6, -6.04, 28.72], [-0.12, -9.29, 28.12], [2.3, -8.41, 27.57], [4.77, -4.14, 26.93], [2.14, -5.38, 26.21], [3.17, -10.27, 25.57], [2.71, -7.72, 25.02], [4.17, -5.18, 24.5], [3.72, -2.64, 23.91], [4.77, -7.48, 23.23], [2.13, -8.68, 22.46], [4.59, -4.49, 21.99], [2.73, -11.09, 21.58], [1.33, -6.76, 20.64], [3.83, -5.83, 19.97], [1.27, -10.66, 19.62], [3.6, -9.49, 33.47], [0.32, -1.88, 33.02], [4.16, -11.86, 32.3], [5.62, -9.32, 31.74], [5.21, -6.71, 31.36], [-2.43, -6.65, 30.55], [7.9, -5.38, 29.89], [6.05, -8.58, 29.23], [-0.16, -2.71, 28.72], [2.76, -10.95, 28.12], [5.18, -10.07, 27.57], [7.65, -5.81, 26.93], [5.02, -7.04, 26.21], [-2.59, -6.94, 25.57], [5.59, -9.38, 25.02], [7.07, -6.85, 24.44], [6.59, -4.33, 24.0], [-1.0, -4.18, 23.23], [5.03, -10.34, 22.57], [7.49, -6.17, 21.83], [-3.05, -7.71, 21.39], [4.11, -8.4, 20.66], [6.58, -7.7, 20.04], [4.5, -10.83, 19.75]], "largest_force_eV_per_A": 0.044}, "notes_on_the_results": {"warnings": ["NbAs₂ has few states at its Fermi level, which its faces, strain or doping can therefore move, and it's calculated without spin–orbit coupling.", "The joined cell has rearranged, moving an atom of As in NbAs₂ by 1.6 Å, and another search could end elsewhere."]}, "run_times": ["structure search with the learned potential PET-MAD and D3 (168 atoms): 249 s on 16 vCPUs (AMD EPYC).", "r²SCAN+rVV10 relaxation of a slab in our DFT code, 3 runs (72 to 168 atoms): 58 to 344 s each on 16 vCPUs (Intel Xeon).", "r²SCAN+rVV10 single point of a slab in our DFT code (168 atoms): 680 s on 60 vCPUs (Intel Xeon).", "r²SCAN+rVV10 single point of a slab in our DFT code, 2 runs (72 to 96 atoms): 81 to 410 s each on 16 vCPUs (Intel Xeon)."]}